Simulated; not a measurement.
{"formula": "Ag2ZnSnTe3S", "space_group": "Cm", "property": "surface energy and work function", "of": {"face": "(1 1 0)", "terminations": ["half a plane of Zn, with Te at 0.51 Å beneath it as cut", "half a plane of Zn, with Te at 0.75 Å beneath it as cut"]}, "method": {"name": "r²SCAN+rVV10 on a slab", "program": "dft"}, "notes": ["The cut leaves half of one plane on each side, and a face that ends in a whole plane can have very different values.", "The slab's two sides differ, so its energy and stress are their means, and any pair of numbers is in the order of the terminations.", "The slab is bare and stoichiometric. A learned potential (PET-OMat) chose its cut and starting positions, from which r²SCAN+rVV10 relaxed it, with its middle held.", "The values leave out spin–orbit coupling.", "The remaining notes are on the crystal's structure and ground state.", "r²SCAN+rVV10 puts Cu's and Ag's filled d levels too high, so such a compound's gap is typically 0.6 to 1.1 eV too narrow, and can close."], "caution": "Some of these results are doubtful; see the notes after them.", "structure": {"cell": {"a": 8.418, "b": 8.656, "c": 7.628, "beta": 123.26}, "sites": [["Ag", "4b", 0, 0.2216, 0], ["Zn", "2a", 0.4659, 0, 0.4602], ["Sn", "2a", 0.9992, 0, 0.4731], ["Te", "2a", 0.6027, 0, 0.2151], ["Te", "4b", 0.1098, 0.262, 0.721], ["S", "2a", 0.1317, 0, 0.2521]], "relaxed_in": "r²SCAN+rVV10", "starting_structure": "a calculated one from the Open Quantum Materials Database", "slab": {"atoms": 48, "thickness_A": 16.4, "surface_cell": {"a": 7.63, "b": 11.56, "gamma": 105.1}}}, "values": {"mean_surface_energy_J_per_m2": null, "work_function_eV": null}, "ground_state": {"method": "r²SCAN+rVV10", "program": "dft", "energy_above_hull_meV_per_atom": 100, "magnetic_order": "none"}, "notes_on_the_results": {"notes": ["More than 3.5 Å below the face, neighbouring atoms move 0.6 Å against each other as the slab relaxes, so it may no longer be a piece of this crystal. So its figures are unreliable, and none is given as a value.", "The cut breaks 4.7 Ag–Te (2.77 Å), 3.5 Zn–Te (2.65 to 2.68 Å) and 1.2 Zn–S (2.35 Å) bonds per nm², for the two new faces together."], "on_the_method": {"known_error": "None applies, since it gives no value."}}, "run_times": {"this_property": ["The learned potential PET-OMat, first guess at the structure, which DFT may not use (8 atoms): 12 s on 4 vCPUs (Intel Xeon).", "The learned potential PET-OMat, screening and relaxations of candidate slabs, 3 runs (at most 112 atoms): from 49 s (1 face) to 5.3 min (13 faces) on 16 vCPUs (AMD EPYC), summing to 7.3 min.", "r²SCAN+rVV10 relaxation in a fixed cell, 3 runs (cell with vacuum): from 5 s (16 atoms, 36 k-points, 5 steps) to 14 s (48 atoms, 20 k-points, 11 steps) on one H100 GPU, summing to 26 s.", "r²SCAN+rVV10 relaxation in a fixed cell, 2 runs (48 atoms, cell with vacuum): 6.6 min (15 k-points, 9 steps) and 8.6 min (20 k-points, 14 steps) on 16 vCPUs (Intel Xeon).", "r²SCAN+rVV10 single point, 2 runs: 73 s (8 atoms, 891 k-points) and 2.1 min (16 atoms, 81 k-points, cell with vacuum) on 4 vCPUs.", "r²SCAN+rVV10 single point, 5 runs: from 93 s (16 atoms, 480 k-points) to 3.5 min (48 atoms, 32 k-points, cell with vacuum) on 16 vCPUs, summing to 12 min.", "r²SCAN+rVV10 single point, 2 runs: 5 s (8 atoms, 960 k-points) and 8 s (16 atoms, 480 k-points) on one H100 GPU.", "r²SCAN+rVV10 single point with band energies (16 atoms, 81 k-points, bands at 20 k-points, cell with vacuum): 1.9 min on 4 vCPUs (AMD EPYC 9R45).", "r²SCAN+rVV10 single point with band energies (48 atoms, 40 k-points, bands at 17 k-points, cell with vacuum): 5.9 min on 16 vCPUs (Intel Xeon).", "Together these used 11 vCPU-hours and 39 s of an H100.", "These runs were for 5 cuts of its faces together."]}}